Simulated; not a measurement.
{"formula": "CrVO4", "space_group": "Imma", "property": "altermagnetism and spin splitting", "method": {"name": "r²SCAN+U (U = 1 eV on Cr and 1 eV on V)", "program": "dft", "known_error": "Its classing of a given order agreed with a second analysis for all 137 antiferromagnets in our tests, so it is as sure as the calculated order and structure."}, "notes": ["The remaining notes are on the crystal's structure and ground state.", "In our tests on oxides, the gap in r²SCAN with a U missed measured ones by 0.5 eV on average, and was about as often too wide as too narrow.", "r²SCAN+U can choose the wrong magnetic order, or give one to a crystal that really has none."], "values": {"is_altermagnet": false, "largest_spin_moment_within_a_sphere_μB": 2.37, "best_other_order_less_best_altermagnet_meV_per_magnetic_atom": -7.3}, "measured": ["Measured on VCrO4 (Cmcm): ordered moment 2.1 μB (powder, for Cr, 4.2 K, low-resolution neutron diffraction).", "Measured on CrVO4 (CrVO4 type, Cmcm): ordered moment 2.1 μB (for Cr, neutron diffraction)."], "structure": {"cell": {"a": 5.984, "b": 6.102, "c": 6.65}, "sites": [["Cr", "4c", 0.25, 0.25, 0.25], ["V", "4e", 0, 0.25, 0.7022], ["O", "8h", 0, 0.0412, 0.2312], ["O", "8i", 0.2246, 0.25, 0.549]], "relaxed_in": "r²SCAN+U (U = 1 eV on Cr and 1 eV on V)", "starting_structure": "a calculated one from the Alexandria database"}, "ground_state": {"method": "r²SCAN+U", "program": "dft", "energy_above_hull_meV_per_atom": 41, "magnetic_order": "antiferromagnetic"}, "notes_on_the_results": {"notes": ["In the calculated order, spins are opposed in all of the Cr–Cr pairs at 2.99 Å. The real crystal's pattern can be another.", "It isn't an altermagnet, since a translation takes one spin's atoms to the other's, which makes the two spins' bands the same at every k-point. Of the orders that were searched, the best altermagnet lies 7.3 meV per Cr higher. That compares the best order of each sort on the structure and k-points of the search's rougher runs, and so leaves out what each gains by relaxing.", "The remaining notes are on the crystal's structure and ground state.", "The crystal lies 41 meV per atom above another structure of this formula, a measured one (COD 1537316) in space group Cmcm."]}}